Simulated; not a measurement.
{"formula": "C15H5BBr2Cl4F2N2O", "space_group": "P-1", "property": "Bader charges", "method": {"name": "r²SCAN+rVV10, with Bader's analysis of the density", "program": "our DFT code", "known_error": "In our tests on over 100 crystals, our DFT code's and VASP's mean charges of an element differed by 0.01 e in the median, and by about 0.3 e at most, in perchlorates, where our DFT code's match a calculation with all the electrons."}, "notes": ["Sites are numbered by element in the order of the structure's list, and are given only where an element's atoms differ by 0.05 e or more.", "A Bader charge is not an oxidation state: in a salt it's usually smaller, and in an alloy it also counts how the atoms share the space.", "Our own script averages the atoms' charges, and gives any maximum of the density on a bond between two like atoms of a non-metal or metalloid to those atoms."], "caution": "The crystal's structure or ground state is in some doubt; see the notes after the results.", "values": {"mean_charges_e": {"C": 0.24, "H": 0.07, "B": 2.44, "O": -1.2, "N": -1.48, "Br": 0.05, "Cl": -0.15, "F": -0.86}, "charges_of_unlike_sites_e": {"C1": 0.37, "C2": -0.03, "C3": -0.02, "C4": -0.01, "C5": 0.0, "C6": -0.01, "C7": -0.03, "C8": 0.17, "C9": 0.67, "C10": 0.48, "C11": 0.46, "C12": -0.02, "C13": 0.69, "C14": 0.7, "C15": 0.17}, "mean_basin_volumes_Å3": {"C": 9.5, "H": 6.4, "B": 1.2, "O": 12.4, "N": 11.7, "Br": 34.0, "Cl": 29.2, "F": 16.0}}, "structure": {"cell": {"a": 9.891, "b": 10.263, "c": 10.755, "alpha": 115.79, "beta": 111.36, "gamma": 93.4}, "sites": [["C", "2i", 0.024, 0.1357, 0.3129], ["C", "2i", 0.0679, 0.8255, 0.9402], ["C", "2i", 0.0795, 0.1708, 0.1303], ["C", "2i", 0.1185, 0.8135, 0.3563], ["C", "2i", 0.124, 0.8615, 0.7555], ["C", "2i", 0.127, 0.1504, 0.2577], ["C", "2i", 0.1697, 0.8424, 0.8834], ["C", "2i", 0.1932, 0.7072, 0.3715], ["C", "2i", 0.1983, 0.1002, 0.5106], ["C", "2i", 0.2153, 0.956, 0.4745], ["C", "2i", 0.3158, 0.2278, 0.6253], ["C", "2i", 0.3272, 0.3828, 0.6806], ["C", "2i", 0.3337, 0.7869, 0.4981], ["C", "2i", 0.456, 0.6504, 0.1873], ["C", "2i", 0.4718, 0.459, 0.7971], ["H", "2i", 0.1047, 0.8145, 0.0422], ["H", "2i", 0.158, 0.1794, 0.0838], ["H", "2i", 0.202, 0.8771, 0.7108], ["H", "2i", 0.2401, 0.1416, 0.3093], ["H", "2i", 0.2857, 0.8429, 0.9399], ["B", "2i", 0.4818, 0.0622, 0.7068], ["O", "2i", 0.0608, 0.114, 0.4392], ["N", "2i", 0.3478, 0.935, 0.5594], ["N", "2i", 0.4523, 0.2117, 0.7098], ["Br", "2i", 0.0707, 0.2329, 0.7981], ["Br", "2i", 0.1822, 0.4769, 0.6216], ["Cl", "2i", 0.1314, 0.5183, 0.2634], ["Cl", "2i", 0.2828, 0.6177, 0.054], ["Cl", "2i", 0.4518, 0.3531, 0.0959], ["Cl", "2i", 0.4668, 0.71, 0.5686], ["F", "2i", 0.3841, 0.9548, 0.3018], ["F", "2i", 0.4803, 0.0612, 0.8343]], "relaxed_in": "r²SCAN+rVV10", "starting_structure": "a measured one from the Crystallography Open Database"}, "ground_state": {"method": "r²SCAN+rVV10", "program": "our DFT code", "energy_above_hull_meV_per_atom": 270, "magnetic_order": "none"}, "notes_on_the_results": {"notes": ["The basins leave out 3% of the cell, where the density is under 0.001 electrons per bohr³.", "The remaining notes are on the crystal's structure and ground state.", "In our tests on crystals of molecules, so narrow a gap in r²SCAN+rVV10 was typically 25 to 40% narrower than HSE06's, which may itself be too narrow."]}, "run_times": {"this_property": ["Our DFT code, r²SCAN+rVV10 single point with Bader charges (64 atoms, 48 k-points): 43 s on 16 vCPUs (AMD EPYC)."]}}